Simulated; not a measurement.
{"formula": "Ba4In2Te2Se5", "space_group": "P4/mbm", "property": "point defect", "of": {"defect": "Te vacancy"}, "method": {"name": "DD-RSH-CAM supercell at one k-point, with the atoms held where r²SCAN+rVV10 left them after a search in PBEsol, and corrected for its size", "program": "VASP 6.6.1, with our DFT code for the band gap and the permittivities, and pydefect 0.10.1 for the correction", "known_error": "Seven anion vacancies' levels were 0.2 eV from measured ones on average."}, "notes": ["Charges from +2 to −2 were calculated, in a supercell of 52 atoms whose images lie 12.2 Å apart. There, at one mean-value k-point, away from Γ, VASP relaxed 14 defect structures with PBEsol, and then, with r²SCAN+rVV10, the best at each charge that the defect held. A relaxation stops, often at its first step in the second functional, once it is predicted to gain under 4 meV more in the first or 8 meV in the second, and that gain is counted. One that runs out of steps may have up to 50 meV left. The size correction (after Kumagai and Oba) uses a static permittivity of 13.3 to 14.2 by axis.", "Only the nearest neighbours are listed, so longer bonds may be left out.", "The remaining notes are on the crystal's structure and ground state.", "The gap in r²SCAN+rVV10 is typically 20 to 30% too narrow, by our tests.", "With spin–orbit coupling a gap in r²SCAN+rVV10 is usually too narrow, so it needn't be nearer the real one than the gap without."], "caution": "Some of these results are doubtful; see the notes after them.", "structure": {"cell": {"a": 8.605, "c": 11.338}, "sites": [["Ba", "4e", 0, 0, 0.2867], ["Ba", "4g", 0.155, 0.655, 0], ["In", "4f", 0, 0.5, 0.345], ["Te", "4h", 0.1815, 0.6815, 0.5], ["Se", "2a", 0, 0, 0], ["Se", "8k", 0.3408, 0.8408, 0.1977]], "relaxed_in": "r²SCAN+rVV10", "starting_structure": "a calculated one from the Materials Project"}, "values": {"host_band_gap_eV": 3.08, "stable_charges": [2, 0, -1, -2], "further_charges_may_be_stable": true, "transition_levels": [{"charges": "+2/0", "above_valence_band_eV": 0.94, "below_conduction_band_eV": 2.14}, {"charges": "0/-1", "above_valence_band_eV": 2.34, "below_conduction_band_eV": 0.74}, {"charges": "-1/-2", "above_valence_band_eV": 2.35, "below_conduction_band_eV": 0.73}]}, "ground_state": {"method": "r²SCAN+rVV10", "program": "our DFT code", "energy_above_hull_meV_per_atom": 0, "magnetic_order": "none"}, "notes_on_the_results": {"notes": ["VASP then ran DD-RSH-CAM on five of the defect's structures and on the perfect cell, with the atoms held. Those are the states that were stable in r²SCAN or might become so, and the hybrid hasn't tested any other charge. The valence-band top is the perfect cell's highest level, moved by r²SCAN's step from its k-point to the true top, and the gap of 3.1 eV is DD-RSH-CAM's by our DFT code. These values leave out spin–orbit coupling, which narrows the ground state's gap by 0.14 eV. DD-RSH-CAM's share of exact exchange falls from 100% at short range to 16% at long range, which is the inverse of the crystal's electronic permittivity, and is half way between at 0.4 Å.", "As the Fermi level rises through the gap, the defect's charge goes from +2 to 0, then −1, then −2. (+2/0) lies 0.94 eV above the valence-band top and 2.14 eV below the conduction-band bottom. It takes more than one electron at once (negative U), and there the charge +1 lies 0.19 eV higher. (0/−1) lies 2.34 eV above the valence-band top and 0.74 eV below the conduction-band bottom. (−1/−2) lies 2.35 eV above the valence-band top and 0.73 eV below the conduction-band bottom.", "Counting from the valence-band top, the study from r²SCAN+rVV10's energies, in HSE06's gap of 2.7 eV, has (+2/0) at 0.55 eV; (0/−1) at 1.95 eV; (−1/−2) at 2.05 eV. That puts (+2/0) 2.12 eV, (0/−1) 0.72 eV and (−1/−2) 0.62 eV below HSE06's conduction-band bottom.", "At a charge of +2, one In atom nearby moves 1.2 Å away from the site, and then has 3 Se at 2.50 to 3.03 Å and 1 Te at 2.69 Å, while one other In atom moves 1.1 Å away from the site. At a charge of 0, its 2 nearest In (at first 2.82 Å away) move about 0.25 Å inwards. At a charge of −1, with one unpaired electron and 53% of the atoms' spin on two In, its 2 nearest In (at first 2.82 Å away) move about 0.45 Å inwards. At a charge of −2, its 2 nearest In (at first 2.82 Å away) move about 0.6 Å inwards.", "The study in r²SCAN has these doubts, which the hybrid hasn't tested. With the Fermi level at the valence-band top, Se on Te's site and a distant vacancy of Se together cost 1.7 eV less, so there this vacancy may turn into such a pair.", "The charge −1 is stable by only 0.01 eV, which is within this method's error, so it may not be stable at all.", "The remaining notes are on the crystal's structure and ground state.", "The ground state's band edges weren't searched for again with spin–orbit coupling, so its gap with that may be too wide."]}, "run_times": {"this_property": ["Our DFT code, r²SCAN DFPT permittivity and Born charges with their ground state (26 atoms, 36 k-points, further k-points of its own for the field's response): 73 s on 16 vCPUs (Intel Xeon).", "Our DFT code, RPA@r²SCAN dielectric matrix at one q-point with its ground state (26 atoms, 1 k-point, 3,502 empty bands, 100 eV screening cutoff): 90 s on 16 vCPUs (AMD EPYC).", "Our DFT code, DD-RSH-CAM single point (26 atoms, 18 k-points): 1.8 min on 32 vCPUs (AMD EPYC).", "Our DFT code, DD-RSH-CAM's screened stand-in single point with band energies (26 atoms, 18 k-points, bands at 3 k-points): 5.2 min on 32 vCPUs (AMD EPYC).", "Our DFT code, r²SCAN single point, 2 runs (26 atoms): 15 s (18 k-points) and 37 s (54 k-points) on 4 vCPUs (Intel Xeon 6975P-C).", "Our DFT code, r²SCAN single point with band energies, 3 runs (26 atoms, 18 k-points): from 27 s (bands at 4 k-points) to 97 s (bands at 16 k-points) on 4 vCPUs, summing to 2.8 min.", "Our DFT code, r²SCAN single point with band energies (26 atoms, 18 k-points, bands at 25 k-points): 4 s on one H100 GPU.", "Our DFT code, HSE06 single point with band energies (26 atoms, 18 k-points, bands at 3 k-points): 3.9 min on 32 vCPUs (AMD EPYC).", "Our DFT code, r²SCAN single point with band energies (26 atoms, 32 k-points, bands at 4 k-points): 33 s on 4 vCPUs (Intel Xeon 6975P-C).", "Our DFT code, r²SCAN DFPT Γ-point phonons, permittivity and Born charges with their ground state (26 atoms, 36 k-points, further k-points of its own for the field's response): 2.1 min on 16 vCPUs (AMD EPYC).", "pydefect, finite-size charge corrections, 18 runs: 2 to 3 s each on 4 vCPUs, summing to 37 s.", "Its runs, timed or not, include those on the perfect crystal, and the semilocal search for the defect's structures."]}}